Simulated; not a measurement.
{"formula": "SrY12Co6", "space_group": "Im-3", "property": "Bader charges", "method": {"name": "r²SCAN, with Bader's analysis of the density", "program": "our DFT code", "known_error": "In our tests on over 100 crystals, our DFT code's and VASP's mean charges of an element differed by 0.01 e in the median, and by about 0.3 e at most, in perchlorates, where our DFT code's match a calculation with all the electrons."}, "notes": ["A Bader charge is not an oxidation state: in a salt it's usually smaller, and in an alloy it also counts how the atoms share the space.", "Our own script averages the atoms' charges, and gives any maximum of the density on a bond between two like atoms of a non-metal or metalloid to those atoms.", "Electrons between the atoms, as in an electride, count as an atom's unless the density has a maximum there.", "The remaining notes are on the crystal's structure and ground state.", "r²SCAN puts the magnetic metals Cr, Fe and Co too low in energy beside many of their compounds, so one that has been made can seem unstable, most of all where that element is among its competing phases.", "r²SCAN can give a metal moments that are too large, or that the real one lacks, and can choose the wrong order."], "values": {"mean_charges_e": {"Sr": 0.68, "Y": 0.91, "Co": -1.94}, "mean_basin_volumes_Å3": {"Y": 25.0, "Sr": 27.1, "Co": 27.9}}, "structure": {"cell": {"a": 9.965}, "sites": [["Y", "24g", 0, 0.1943, 0.3154], ["Sr", "2a", 0, 0, 0], ["Co", "12e", 0.1094, 0, 0.5]], "relaxed_in": "r²SCAN", "starting_structure": "a guess, made by putting other elements into a known structure and scaling its cell"}, "ground_state": {"method": "r²SCAN", "program": "our DFT code", "energy_above_hull_meV_per_atom": 85, "magnetic_order": "ferromagnetic"}, "run_times": {"this_property": ["Our DFT code, r²SCAN single point with Bader charges (19 atoms, 6×6×6 k-mesh, spin-polarised): 72 s on 16 vCPUs (Intel Xeon)."]}}